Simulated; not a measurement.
{"formula": "Ag3MnO4", "space_group": "C2/m", "property": "orbital make-up of the electronic states", "method": {"name": "r²SCAN+U (U = 1.7 eV on Mn), with Löwdin's projections of the states", "program": "our DFT code", "known_error": "In our tests on eleven compounds of Cr to Ni, VASP's U, which acts on other orbitals than our DFT code's, gave the d states 1 to 9 points more of the valence edge, in one made the lowest empty state another band's, and moved the d states' centre up by up to 0.4 eV and the anion's p down by up to 0.6 in the five where those were compared, while another choice of orbitals often changes a share by 10 to 60% of itself."}, "notes": ["Our DFT code projects the states on free atoms' orbitals, made orthogonal by Löwdin's method, and our own script averages over energy, so counts and shares are approximate.", "A shell's centre is the mean energy of the middle 80% of its filled states, over all its element's atoms, and its marks are the means around their 10% and 90% points. Its count includes its share of the bonds, so a formally empty shell has one too.", "What a shell has below the lowest energy that is counted, as in the 2s bands of N, O and F, is left out, so its count can be short.", "Energies are from the Fermi level, and states are counted down to −12 eV. A shell may have gaps between its marks, so its centre is a mean and needn't be a level. Weight in a distant band can pull a mark far out, and the centre too.", "The U lowers the filled states of the shell that it acts on and raises the empty ones, so these figures depend on its size.", "Densities of states are of both spins, and are converged to about 5%, except beside narrow peaks and in dips. Those at the Fermi level are averaged over about 0.1 eV, so beside a steep edge they take in its tail.", "The rest of the states lies in shells that aren't named, such as most elements' outer s, or in no orbital, as between the atoms. Most metals' empty p shells aren't projected on, so their neighbours' counts and shares take in part of that weight.", "The remaining notes are on the crystal's structure and ground state.", "r²SCAN+U can choose the wrong magnetic order, or give one to a crystal that really has none."], "caution": "The crystal's structure or ground state is in some doubt; see the notes after the results.", "values": {"filled_shells": {"Ag 4d": {"electrons_per_atom": 9.7, "centre_eV": -3.25, "lower_mark_eV": -5.2, "upper_mark_eV": -1.5}, "Mn 3d": {"electrons_per_atom": 4.8, "centre_eV": -4.66, "lower_mark_eV": -6.7, "upper_mark_eV": -2.0}, "O 2p": {"electrons_per_atom": 5.0, "centre_eV": -3.75, "lower_mark_eV": -6.2, "upper_mark_eV": -0.9}}, "states_at_the_fermi_level_per_eV_per_atom": 0.27, "mean_states_per_eV_per_atom_in_ranges_from_the_fermi_level": {"−1.5 to 0 eV": 0.61, "−0.3 to 0 eV": 0.35, "0 to 0.3 eV": 0.2, "0 to 1.5 eV": 0.16}, "shares_at_the_fermi_level_percent": {"O 2p": 53, "Ag 4d": 36, "Mn 3d": 4, "the rest": 6}, "states_at_the_fermi_level_per_eV_per_atom_of_its_element": {"Ag 4d": 0.26, "Mn 3d": 0.093, "O 2p": 0.28}}, "structure": {"cell": {"a": 6.577, "b": 10.604, "c": 2.938, "beta": 101.07}, "sites": [["Ag", "2a", 0, 0, 0], ["Ag", "4f", 0.25, 0.25, 0.5], ["Mn", "2b", 0, 0.5, 0], ["O", "4g", 0, 0.321, 0], ["O", "4i", 0.3057, 0, 0.4096]], "relaxed_in": "r²SCAN+U (U = 1.7 eV on Mn)", "starting_structure": "a calculated one from the Open Quantum Materials Database"}, "ground_state": {"method": "r²SCAN+U", "program": "our DFT code", "energy_above_hull_meV_per_atom": 65, "magnetic_order": "ferromagnetic"}, "notes_on_the_results": {"notes": ["Within 1.5 eV of the Fermi level the density of states, per eV and atom and averaged over about 0.1 eV, is highest (0.98) at −1.45 eV. Within 1.5 eV of the Fermi level it is lowest (0.12) at +0.60 eV.", "The remaining notes are on the crystal's structure and ground state.", "The crystal's relaxation began in space group Cmmm with 8 atoms in the primitive cell, and didn't keep that symmetry.", "The electrons with a U may settle in several states, and this is the lowest that a search found in this cell.", "The crystal comes out as a metal with its U, which suits insulators: a U favours moments, and an order of charges or orbitals that would open a gap can be missed."]}, "run_times": {"this_property": ["Our DFT code, r²SCAN+U single point with density of states (32 atoms, 5×5×5 k-mesh, 900-point k-mesh for the density of states, spin-polarised): 6.5 min on 16 vCPUs (AMD EPYC)."]}}